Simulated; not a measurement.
{"formula": "RbFe(SO4)2", "space_group": "P-3", "property": "effective masses", "method": {"name": "r²SCAN+U without spin–orbit coupling or phonons, as the bare bands' conductivity masses, averaged over each edge's carriers at 300 K", "program": "The DFT code and BoltzTraP2 26.3.1"}, "notes": ["A carrier's mass is the harmonic mean over directions.", "The distance to the next band is the least at one k-point, among the states within 0.1 eV of the edge.", "The masses are averaged over magnetic domains.", "The moments are held in their order, which a real crystal may have lost at 300 K. Another order, even of nearly the same energy, can halve or double a heavy mass.", "Values are capped at 50 mₑ. A heavier mass is only rough, and the interpolation's noise can make it far too light.", "These masses can depend strongly on the U, and with the same U two codes differed by a quarter in one of our tests. Real carriers in such a crystal may hop as small polarons, which are left out.", "The remaining notes are on the crystal's structure and ground state.", "In our tests on oxides, the gap in r²SCAN with a U missed measured ones by 0.5 eV on average, and was about as often too wide as too narrow.", "r²SCAN+U can choose the wrong magnetic order, or give one to a crystal that really has none."], "caution": "Some of these results are doubtful; see the notes after them.", "values": {"electron_mass_mₑ": 11, "electron_masses_by_direction_mₑ": {"in the ab plane": 7.2, "along c": "over 50"}, "electron_density_of_states_mass_mₑ": 14, "effective_density_of_conduction_states_at_300_K_per_cm3": 1.2e+21, "distance_to_the_next_conduction_band_of_its_spin_eV": 0.01, "hole_mass_mₑ": 6.8, "hole_masses_by_direction_mₑ": {"in the ab plane": 8.9, "along c": 4.7}, "hole_density_of_states_mass_mₑ": 6.9, "effective_density_of_valence_states_at_300_K_per_cm3": 4.6e+20, "distance_to_the_next_valence_band_of_its_spin_eV": 0.0}, "structure": {"cell": {"a": 4.871, "c": 8.328}, "sites": [["Rb", "1a", 0, 0, 0], ["Fe", "1b", 0, 0, 0.5], ["S", "2d", "1/3", "2/3", 0.2964], ["O", "2d", "1/3", "2/3", 0.1222], ["O", "6g", 0.0703, 0.36, 0.3569]], "relaxed_in": "r²SCAN+U (U = 2.5 eV on Fe)", "starting_structure": "a calculated one from the Materials Cloud three-dimensional crystals database, as copied in the data set Massive Atomic Diversity"}, "ground_state": {"method": "r²SCAN+U", "program": "dft", "energy_above_hull_meV_per_atom": 0, "magnetic_order": "antiferromagnetic"}, "notes_on_the_results": {"notes": ["Electrons: 7.15 mₑ in the ab plane and over 4600 along c, with a harmonic mean of 10.7. Their density-of-states mass, with all bands and valleys, is 13.5 mₑ. At the edge's own wavevector, the next band of its spin lies 0.12 eV higher. Among the states within 0.1 eV of the edge, that vertical distance falls to about 0.01 eV.", "The magnetic cell is twice as large as the crystal's primitive cell. That folds the bands, so the next band can be the same one, brought from another wavevector."], "on_the_method": {"known_error": "We have no test on magnets or on bands as narrow as its electrons' and holes', whose masses depend strongly on the functional and the U, and whose real carriers often hop as small polarons."}}, "run_times": {"this_property": ["r²SCAN+U single point with band energies, 5 runs (24 atoms, 144 k-points, spin-polarised): from 30 s (bands at 28 k-points) to 98 s (bands at 320 k-points) on 16 vCPUs (AMD EPYC), summing to 5.8 min.", "BoltzTraP2, band interpolation and Boltzmann transport (24 atoms, 24 bands, 377 irreducible k-points): 9 s on 4 vCPUs (Intel Xeon).", "Together these used 94 vCPU-minutes."]}}